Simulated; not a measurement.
{"series": "Scattering at Al3Hf(112), with roughness on the atoms' scale", "what_changes": "the roughness", "about": "These values are gathered from the members' own records, and the series may have further members that aren't given here. A pair of members is compared in the methods that have both. The methods disagree on it if two put it in opposite orders, each by more than any stated margin, and it's otherwise too close to tell if one is within that margin. Signs are counted likewise. A percentage is null where the mean size is within the margin. Agreement between methods doesn't show that they're right.", "quantities": [{"quantity": "drift_lost", "methods_and_checks": ["Plane-wave PAW DFT in the DFT code gave the probabilities with which the face reflects each Bloch state at the Fermi level of a half-infinite crystal into each other one. Boltzmann's equation then gave what that costs a current along the face, with the crystal's own band velocities and one mean free path for all states. Nothing is fitted. Structures were relaxed in r²SCAN (with rVV10 under a sheet), in cells about 1 nm wide, but for steps and ordered layers. A learned potential first relaxed any defects and roughness, and annealed or melted any cover that was laid at random, which may have ordered. All methods share those structures. Faces and their endings were chosen by their geometry, and not by their energies. drift_lost is 0 for a face that keeps every electron's velocity along it, and 1 for a diffuse one, and it passes 1 where electrons are turned back. One minus it is the specularity that gives a thick film the same resistivity under Fuchs' boundary condition on this crystal's own Fermi surface. That isn't the one that the free-electron formula would fit, nor the share that keeps its wavevector. The added resistivity times the thickness is for one such face on a film that is much thicker than the mean free path, and doesn't depend on that path. Both are means over the current's directions in the face, unless one is named. A point defect's cross-section is the rise in drift_lost over the flat bare face's, times the area for each defect. The atoms are frozen. Left out are roughness on scales beyond the cell, any conduction by surface states or by a covering layer itself, collisions while an electron lingers at the face, and a thin film's own quantised bands. This method missed its lab check. The main method differed from 14 measured rises in resistivity of thin single-crystal films, of 6 elemental metals, by a factor of 1.8 on average (all too low), with a guessed roughness or cover and the other face diffuse. In the one magnet it was over fourfold too low. It differed from 12 measured effects of covering or roughening a face by a factor of 2.0 on average, and on differences between one metal's covers did hardly better than predicting none. Nearly all of those measurements are from one laboratory. No compound has a firm check. Earlier calculations of scattering at faces missed too. For adsorbates in eight small cells, a cutoff of 570 eV, a thicker slab and a denser self-consistent mesh each moved drift_lost by at most 1.5%, four times the summed k-points by at most 3% (but one bare face's by 7%), and a deeper and finer relaxation by at most 6%. Cells 1.5 times as wide moved it by at most 3% for four rough faces and by +13% for an oxidised one, and raised four lone adsorbates' cross-sections by 0 to 23%. A smearing of 0.2 eV can itself change a face's reflections. Quantum wave packets, in tight-binding models fitted to DFT, were run on wide unrelaxed films 4 to 10 nm thick, with a lifetime of 15 fs. Their rise over the bulk's resistivity was the following multiple of this model's for the same finite film: 1.07 to 1.4 for rough Cu(111) and Cu(100), 1.4 to 1.6 for rough Rh(111), 1.6 to 2.4 for rough Mo(100), 0.8 to 0.9 for flat Cu(111), 1.2 to 1.3 for flat Rh(111), and 1.6 to 1.9 for flat Mo(100). On flat Cu(100) they gave a rise of 2 to 4%, where this model gives under 0.5%."], "members": [{"member": "flat and bare", "r²SCAN": 0.705, "PBEsol": 0.713, "LAK": 0.717, "PBEsol+SOC": 0.718}, {"member": "half of a further layer, on random sites", "note": "A whole layer of the conductor is 2.35 Å thick. Its two samples' drift_lost differs by 0.08.", "r²SCAN": 0.873, "PBEsol": 0.864, "LAK": 0.884, "PBEsol+SOC": 0.87}, {"member": "half of a further layer, as a strip between two straight steps", "note": "A whole layer of the conductor is 2.35 Å thick. Its steps are about 11.1 Å apart.", "r²SCAN": 0.667, "PBEsol": 0.665, "LAK": 0.669, "PBEsol+SOC": 0.665}], "agreement": {"margin": 0.02, "all methods": {"on_each_member's_sign": {"agree": 3, "disagree": 0}, "on_each_pair's_order": {"agree": 3, "disagree": 0}}, "PBEsol against r²SCAN": {"on_each_member's_sign": {"agree": 3, "disagree": 0}, "on_each_pair's_order": {"agree": 3, "disagree": 0}, "mean_difference": -0.001, "mean_absolute_difference_as_percent_of_the_mean_size": 0.8, "mean_absolute_difference_in_changes_between_members_as_percent_of_their_mean_size": 8.3}, "LAK against r²SCAN": {"on_each_member's_sign": {"agree": 3, "disagree": 0}, "on_each_pair's_order": {"agree": 3, "disagree": 0}, "mean_difference": 0.00833, "mean_absolute_difference_as_percent_of_the_mean_size": 1.1, "mean_absolute_difference_in_changes_between_members_as_percent_of_their_mean_size": 4.9}, "PBEsol+SOC against r²SCAN": {"on_each_member's_sign": {"agree": 3, "disagree": 0}, "on_each_pair's_order": {"agree": 3, "disagree": 0}, "mean_difference": 0.00267, "mean_absolute_difference_as_percent_of_the_mean_size": 0.8, "mean_absolute_difference_in_changes_between_members_as_percent_of_their_mean_size": 7.8}}}]}